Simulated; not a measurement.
{"material": "amorphous Si₈₃Zn₁₇ oxide", "family": "silicate glasses and oxynitrides", "design": {"base": "Si", "second": "Zn", "second_percent": 17, "third": null, "third_percent": 0, "fourth": null, "fourth_percent": 0, "nitrogen": 0}, "nominal_atomic_percent": {"O": 64.66, "Si": 29.33, "Zn": 6.01}, "method": "One cell of this glass, which learned potentials quenched from the melt and DFT then relaxed. One cell's values scatter about the glass's. Springs kept the hot anions from pairing. So fast a quench leaves more disorder than a real glass has, and the composition may really crystallise or unmix. VASP then calculated the cells in r²SCAN+rVV10 at one k-point, without spin. A learned potential proposes how the ions follow a strain or a field, and directions in which it slides are pinned. That can leave one cell's modulus a fifth too high. The moduli are Voigt's averages, an upper bound. Neighbours are counted within 1.32 times the cation's usual distance to its three nearest anions, and their means are over the cations. The mean bond length averages each kind of bond's median. The formation energy is from the elements' crystals and molecules, with no correction. The electrons' responses are plain r²SCAN's. The spectrum is of independent electrons on a finer mesh, with the empty bands raised by HSE06's shift. Tauc's line is fitted where α is 30,000 to 200,000 per cm, and no gap is given where it ends well below the cells' lowest transitions. The index is at 633 nm, from ε∞ in a finite field, with that spectrum's dispersion.", "check_against_measurements": {"summary": "Against measurements on dense films and bulk glasses of oxides and oxynitrides, this method's mean error, and its root-mean-square error in a change, were: density 1% low and 5% (45 cases); Young's modulus 18% low and 21% (29 cases); index 1% high and 3% (34 cases); dielectric constant κ 3% low and 37% (76 cases); Tauc gap 13% low and 23% (31 cases, and 1 with no value). Over amorphous materials of all sorts, they were 1% high and 2% for 50 bond lengths, and 1% high and 13% for 53 coordination numbers. No formation energy or thermal conductivity was compared.", "properties": {"density": {"bar": "met", "least_change_taken_as_resolved": "12%"}, "Young's modulus": {"bar": "missed, with an error in a change of 21% (23% among films), against a bar of 11% and 64% for predicting no change", "least_change_taken_as_resolved": "26%"}, "refractive index": {"bar": "missed, with an error in a change of 4.1% among films, against a bar of 3.5% and 19% for predicting no change", "least_change_taken_as_resolved": "7%"}, "dielectric constant κ": {"bar": "missed, with an error in a change of 37% (45% among films), against a bar of 15% and 90% for predicting no change", "least_change_taken_as_resolved": "45%"}, "Tauc gap": {"bar": "missed, with an error in a change of 23%, against a bar of 9% and 39% for predicting no change", "least_change_taken_as_resolved": "26%"}, "mean bond length": {"bar": "missed, with an error in a change of 2.7% among films, against a bar of 2% and 22% for predicting no change", "least_change_taken_as_resolved": "4%"}, "mean coordination number": {"bar": "missed, with an error in a change of 13% (15% among films), against a bar of 10% and 69% for predicting no change", "least_change_taken_as_resolved": "17%"}}}, "atoms_in_the_cell": {"O": 64, "Si": 29, "Zn": 6}, "density_g_per_cm3": 2.468, "youngs_modulus_gpa": 62.057, "mean_coordination": 4.029, "mean_bond_length_angstrom": 1.689, "formation_energy_ev_per_atom": -2.772, "bulk_modulus_gpa": 30.549, "shear_modulus_gpa": 26.716, "failures": [], "structure_from_the_learned_potential": {"cubic_cell_side_angstrom": 11.507, "positions_angstrom": {"O": [[2.335, 3.825, 2.067], [6.662, 4.606, 6.881], [2.909, 11.252, 4.263], [6.839, 11.187, 1.456], [6.108, 1.365, 8.173], [4.37, 7.104, 5.311], [4.417, 1.61, 10.164], [2.429, 5.419, 5.197], [8.704, 10.352, 10.183], [1.471, 11.196, 2.112], [8.796, 6.958, 5.653], [8.892, 8.509, 3.379], [0.354, 5.092, 1.049], [10.24, 6.625, 7.875], [2.56, 7.31, 7.058], [9.364, 9.058, 0.877], [7.19, 2.052, 2.506], [11.084, 1.842, 7.368], [6.678, 11.302, 6.233], [4.912, 6.152, 8.014], [4.635, 7.138, 2.73], [8.268, 9.456, 5.67], [1.366, 1.786, 3.586], [4.04, 10.519, 2.014], [0.277, 11.04, 4.619], [0.66, 6.311, 3.229], [1.607, 3.16, 6.128], [10.28, 4.418, 3.125], [8.559, 2.703, 6.971], [2.595, 5.707, 9.061], [2.016, 8.055, 4.522], [2.056, 1.387, 7.931], [8.0, 11.443, 3.912], [6.715, 7.611, 4.341], [0.41, 8.437, 9.053], [11.397, 8.733, 2.711], [2.013, 10.353, 6.949], [9.579, 7.758, 10.125], [3.48, 3.137, 4.272], [11.267, 7.896, 5.813], [10.578, 5.208, 5.653], [0.115, 5.929, 9.911], [0.89, 3.73, 8.575], [3.044, 5.98, 0.837], [2.896, 11.376, 11.343], [4.865, 9.394, 4.194], [3.488, 10.969, 8.845], [6.263, 2.326, 5.73], [3.765, 8.192, 9.131], [10.283, 2.619, 5.026], [4.507, 8.253, 0.439], [4.056, 3.991, 6.751], [3.384, 1.511, 1.956], [1.914, 4.113, 10.9], [9.305, 0.332, 6.158], [7.084, 8.486, 11.076], [8.204, 4.125, 4.811], [9.952, 6.691, 1.838], [5.405, 10.663, 10.572], [2.291, 8.125, 1.972], [5.44, 3.776, 9.048], [4.185, 0.63, 6.562], [5.467, 0.381, 3.696], [6.98, 1.971, 10.492]], "Si": [[8.182, 8.125, 4.762], [5.726, 2.25, 9.456], [11.026, 5.594, 2.317], [5.256, 4.619, 7.65], [2.651, 2.566, 2.985], [9.848, 4.144, 4.662], [5.762, 1.045, 6.611], [8.688, 8.896, 10.885], [2.903, 0.105, 7.445], [1.017, 2.55, 7.501], [10.29, 6.725, 6.268], [3.634, 7.367, 1.454], [8.086, 11.029, 5.474], [1.383, 0.154, 3.708], [2.772, 6.963, 5.483], [9.825, 1.845, 6.374], [2.916, 3.921, 5.583], [7.425, 3.447, 6.057], [4.306, 10.776, 3.629], [1.307, 4.89, 9.603], [5.161, 7.804, 4.106], [3.473, 6.819, 8.342], [1.176, 7.836, 3.107], [4.068, 0.023, 10.241], [2.888, 0.036, 1.427], [6.891, 0.498, 2.877], [9.909, 8.284, 2.166], [1.932, 4.783, 0.856], [10.868, 7.252, 9.244]], "Zn": [[2.01, 9.117, 8.483], [5.365, 8.436, 10.169], [7.058, 2.168, 0.767], [0.508, 9.595, 5.775], [7.26, 11.38, 10.558], [5.834, 9.634, 0.933]]}}, "structure_relaxed_by_dft": {"cubic_cell_side_angstrom": 11.45, "positions_angstrom": {"O": [[2.242, 3.817, 2.014], [6.698, 4.561, 6.9], [2.848, 11.157, 4.321], [6.76, 11.21, 1.62], [6.087, 1.246, 8.257], [4.387, 6.985, 5.295], [4.306, 1.608, 10.134], [2.351, 5.434, 5.235], [8.655, 10.319, 9.915], [1.445, 11.137, 2.152], [8.97, 6.86, 5.234], [8.749, 8.689, 3.204], [0.321, 5.199, 1.021], [10.067, 6.648, 7.713], [2.621, 7.397, 7.025], [9.435, 9.115, 0.732], [7.076, 2.091, 2.638], [11.098, 1.738, 7.302], [6.679, 11.129, 6.372], [4.926, 6.142, 8.004], [4.542, 7.074, 2.733], [8.242, 9.288, 5.651], [1.366, 1.792, 3.604], [4.029, 10.479, 2.092], [0.22, 10.989, 4.646], [0.64, 6.347, 3.236], [1.655, 3.108, 6.096], [10.237, 4.426, 3.112], [8.582, 2.616, 6.974], [2.555, 5.646, 8.894], [2.096, 8.072, 4.453], [2.106, 1.406, 7.96], [7.944, 11.421, 4.05], [6.713, 7.51, 4.226], [0.334, 8.445, 8.88], [11.327, 8.764, 2.713], [1.97, 10.314, 6.93], [9.472, 7.725, 9.985], [3.472, 3.212, 4.199], [11.388, 7.759, 5.759], [10.608, 5.055, 5.665], [0.066, 5.944, 9.744], [0.808, 3.709, 8.5], [3.021, 5.991, 0.793], [2.877, 11.245, 11.342], [4.852, 9.304, 4.243], [3.425, 10.864, 8.842], [6.272, 2.247, 5.81], [3.718, 8.127, 9.182], [10.231, 2.494, 4.96], [4.532, 8.277, 0.484], [4.085, 4.004, 6.675], [3.37, 1.515, 1.951], [1.84, 4.144, 10.809], [9.301, 0.207, 6.244], [7.075, 8.527, 11.025], [8.197, 4.046, 4.824], [9.854, 6.748, 1.873], [5.402, 10.646, 10.493], [2.244, 8.141, 1.903], [5.38, 3.735, 8.996], [4.185, 0.582, 6.579], [5.396, 0.376, 3.887], [6.893, 1.915, 10.499]], "Si": [[8.178, 8.077, 4.579], [5.649, 2.237, 9.482], [10.941, 5.642, 2.32], [5.259, 4.61, 7.614], [2.623, 2.586, 2.952], [9.834, 4.046, 4.635], [5.761, 0.957, 6.66], [8.663, 8.922, 10.732], [2.879, 0.093, 7.439], [1.043, 2.518, 7.463], [10.325, 6.626, 6.119], [3.604, 7.376, 1.433], [8.066, 10.878, 5.561], [1.343, 0.16, 3.743], [2.771, 6.97, 5.463], [9.821, 1.736, 6.341], [2.914, 3.941, 5.542], [7.44, 3.379, 6.085], [4.264, 10.694, 3.713], [1.253, 4.888, 9.49], [5.145, 7.717, 4.085], [3.475, 6.8, 8.303], [1.176, 7.865, 3.087], [4.015, 0.009, 10.224], [2.871, 0.02, 1.478], [6.808, 0.55, 3.056], [9.858, 8.366, 2.085], [1.885, 4.816, 0.821], [10.743, 7.25, 9.077]], "Zn": [[2.008, 9.096, 8.514], [5.34, 8.426, 10.155], [6.966, 1.89, 0.862], [0.52, 9.53, 5.787], [7.187, 11.379, 9.924], [5.905, 9.677, 0.918]]}}, "run_times": ["melt and quench on the learned potential PET-MAD-S 1.6, 6 runs (99 atoms): 3,262 to 10,519 s each on 4 vCPUs (AMD EPYC, Intel Xeon).", "r²SCAN+rVV10 relaxation in VASP, 6 runs (99 atoms): 401 to 2,779 s each on 16 vCPUs (AMD EPYC, Intel Xeon).", "r²SCAN response to a field in VASP, 4 runs (99 atoms): 768 to 1,170 s each on 16 vCPUs (Intel Xeon).", "r²SCAN response to a field in VASP (again, by damped steps, as the Born charges had missed their sum rule), 2 runs (99 atoms): 854 to 1,179 s each on 16 vCPUs (AMD EPYC).", "r²SCAN+rVV10 force constants in VASP, 4 runs (99 atoms): 790 to 1,232 s each on 16 vCPUs (AMD EPYC, Intel Xeon).", "r²SCAN+rVV10 elastic constants in VASP, 6 runs (99 atoms): 1,498 to 4,752 s each on 16 vCPUs (AMD EPYC, Intel Xeon).", "HSE06 levels in VASP, 4 runs (99 atoms): 138 to 166 s each on 16 vCPUs (AMD EPYC, Intel Xeon).", "r²SCAN optical spectrum in VASP, 4 runs (99 atoms): 443 to 949 s each on 16 vCPUs (AMD EPYC, Intel Xeon)."]}